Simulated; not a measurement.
{"series": "Ions by the loss of iPr from Mg(iPr)X, in the gas", "what_changes": "the ligand X", "about": "These values are gathered from the members' own records, and the series may have further members that aren't given here. A pair of members is compared in the methods that have both. The methods disagree on it if two put it in opposite orders, each by more than any stated margin, and it's otherwise too close to tell if one is within that margin. Signs are counted likewise. A percentage is null where the mean size is within the margin. Agreement between methods doesn't show that they're right.", "quantities": [{"quantity": "the threshold at 0 K of dissociative attachment, with the electron on what is lost, in eV", "methods_and_checks": ["A threshold is the least energy that an electron has to bring for the parts at rest, with no barrier or resonance calculated, and a negative one means that the step gives out energy. Single points in PySCF, in a triple-zeta basis with diffuse functions (quadruple zeta for CCSD(T)), on ωB97X-D3(BJ) structures, with a shared spin–orbit shift and, unless the value is vertical, zero-point energy. A member may never have been made. Each ion has the lowest form that any start reached. Other isomers weren't searched for, and may lie lower. Thresholds of attachment aren't checked against measurements."], "members": [{"member": "e⁻ + MgCp(iPr) → MgCp + iPr⁻ (X = Cp)", "ωB97M-V": 2.59, "PBE0-D3(BJ)": 2.43, "r²SCAN-D4": 2.3, "B2GP-PLYP-D3(BJ)": 2.51, "CCSD(T)": 2.5}, {"member": "e⁻ + MgH(iPr) → MgH + iPr⁻ (X = H)", "ωB97M-V": 2.51, "PBE0-D3(BJ)": 2.37, "r²SCAN-D4": 2.24, "B2GP-PLYP-D3(BJ)": 2.47, "CCSD(T)": 2.45}, {"member": "e⁻ + Mg(iPr)2 → Mg(iPr) + iPr⁻ (X = iPr, isopropyl)", "ωB97M-V": 2.39, "PBE0-D3(BJ)": 2.25, "r²SCAN-D4": 2.14, "B2GP-PLYP-D3(BJ)": 2.34, "CCSD(T)": 2.38}, {"member": "e⁻ + Mg(iPr)Cl → MgCl + iPr⁻ (X = Cl)", "ωB97M-V": 2.53, "PBE0-D3(BJ)": 2.39, "r²SCAN-D4": 2.26, "B2GP-PLYP-D3(BJ)": 2.46, "CCSD(T)": 2.47}], "agreement": {"margin": 0.05, "all methods": {"on_each_member's_sign": {"agree": 4, "disagree": 0}, "on_each_pair's_order": {"agree": 3, "disagree": 0, "too_close_to_tell": 3}}, "PBE0-D3(BJ) against ωB97M-V": {"on_each_member's_sign": {"agree": 4, "disagree": 0}, "on_each_pair's_order": {"agree": 4, "disagree": 0, "too_close_to_tell": 2}, "mean_difference": -0.145, "mean_absolute_difference_as_percent_of_the_mean_size": 5.8, "mean_absolute_difference_in_changes_between_members_as_percent_of_their_mean_size": 9.7}, "r²SCAN-D4 against ωB97M-V": {"on_each_member's_sign": {"agree": 4, "disagree": 0}, "on_each_pair's_order": {"agree": 4, "disagree": 0, "too_close_to_tell": 2}, "mean_difference": -0.27, "mean_absolute_difference_as_percent_of_the_mean_size": 10.8, "mean_absolute_difference_in_changes_between_members_as_percent_of_their_mean_size": 19.4}, "B2GP-PLYP-D3(BJ) against ωB97M-V": {"on_each_member's_sign": {"agree": 4, "disagree": 0}, "on_each_pair's_order": {"agree": 3, "disagree": 0, "too_close_to_tell": 3}, "mean_difference": -0.06, "mean_absolute_difference_as_percent_of_the_mean_size": 2.4, "mean_absolute_difference_in_changes_between_members_as_percent_of_their_mean_size": 22.6}, "CCSD(T) against ωB97M-V": {"on_each_member's_sign": {"agree": 4, "disagree": 0}, "on_each_pair's_order": {"agree": 3, "disagree": 0, "too_close_to_tell": 3}, "mean_difference": -0.055, "mean_absolute_difference_as_percent_of_the_mean_size": 2.2, "mean_absolute_difference_in_changes_between_members_as_percent_of_their_mean_size": 38.7}}}, {"quantity": "the threshold at 0 K of dissociative ionisation, in eV", "methods_and_checks": ["A threshold is the least energy that an electron has to bring for the parts at rest, with no barrier or resonance calculated, and a negative one means that the step gives out energy. Single points in PySCF, in a triple-zeta basis with diffuse functions (quadruple zeta for CCSD(T)), on ωB97X-D3(BJ) structures, with a shared spin–orbit shift and, unless the value is vertical, zero-point energy. A member may never have been made. Each ion has the lowest form that any start reached. Other isomers weren't searched for, and may lie lower. The check that follows covers only the members that are marked as within it. On 16 measured thresholds of dissociative ionisation (of halomethanes, three hydrides and three carbonyls), ωB97M-V is off by a mean of 0.25 eV (2.1%), which passes the limit of 3% that was set beforehand, as do its trends."], "members": [{"member": "e⁻ + MgCp(iPr) → MgCp⁺ + iPr + 2 e⁻ (X = Cp)", "ωB97M-V": 8.74, "PBE0-D3(BJ)": 8.65, "r²SCAN-D4": 8.5, "B2GP-PLYP-D3(BJ)": 8.74, "CCSD(T)": 8.84}, {"member": "e⁻ + MgH(iPr) → MgH⁺ + iPr + 2 e⁻ (X = H)", "ωB97M-V": 9.07, "PBE0-D3(BJ)": 9.03, "r²SCAN-D4": 8.91, "B2GP-PLYP-D3(BJ)": 9.09, "CCSD(T)": 9.15}, {"member": "e⁻ + Mg(iPr)2 → Mg(iPr)⁺ + iPr + 2 e⁻ (X = iPr, isopropyl)", "ωB97M-V": 8.37, "PBE0-D3(BJ)": 8.22, "r²SCAN-D4": 8.11, "B2GP-PLYP-D3(BJ)": 8.25, "CCSD(T)": 8.41}, {"member": "e⁻ + Mg(iPr)Cl → MgCl⁺ + iPr + 2 e⁻ (X = Cl)", "ωB97M-V": 9.87, "PBE0-D3(BJ)": 9.81, "r²SCAN-D4": 9.62, "B2GP-PLYP-D3(BJ)": 9.87, "CCSD(T)": 9.94}], "agreement": {"margin": 0.05, "all methods": {"on_each_member's_sign": {"agree": 4, "disagree": 0}, "on_each_pair's_order": {"agree": 6, "disagree": 0}}, "PBE0-D3(BJ) against ωB97M-V": {"on_each_member's_sign": {"agree": 4, "disagree": 0}, "on_each_pair's_order": {"agree": 6, "disagree": 0}, "mean_difference": -0.085, "mean_absolute_difference_as_percent_of_the_mean_size": 0.9, "mean_absolute_difference_in_changes_between_members_as_percent_of_their_mean_size": 7.5}, "r²SCAN-D4 against ωB97M-V": {"on_each_member's_sign": {"agree": 4, "disagree": 0}, "on_each_pair's_order": {"agree": 6, "disagree": 0}, "mean_difference": -0.228, "mean_absolute_difference_as_percent_of_the_mean_size": 2.5, "mean_absolute_difference_in_changes_between_members_as_percent_of_their_mean_size": 6.4}, "B2GP-PLYP-D3(BJ) against ωB97M-V": {"on_each_member's_sign": {"agree": 4, "disagree": 0}, "on_each_pair's_order": {"agree": 6, "disagree": 0}, "mean_difference": -0.025, "mean_absolute_difference_as_percent_of_the_mean_size": 0.4, "mean_absolute_difference_in_changes_between_members_as_percent_of_their_mean_size": 8.7}, "CCSD(T) against ωB97M-V": {"on_each_member's_sign": {"agree": 4, "disagree": 0}, "on_each_pair's_order": {"agree": 6, "disagree": 0}, "mean_difference": 0.0725, "mean_absolute_difference_as_percent_of_the_mean_size": 0.8, "mean_absolute_difference_in_changes_between_members_as_percent_of_their_mean_size": 3.9}}}, {"quantity": "the threshold at 0 K of dissociative attachment, with the electron on what remains, in eV", "methods_and_checks": ["A threshold is the least energy that an electron has to bring for the parts at rest, with no barrier or resonance calculated, and a negative one means that the step gives out energy. Single points in PySCF, in a triple-zeta basis with diffuse functions (quadruple zeta for CCSD(T)), on ωB97X-D3(BJ) structures, with a shared spin–orbit shift and, unless the value is vertical, zero-point energy. A member may never have been made. Each ion has the lowest form that any start reached. Other isomers weren't searched for, and may lie lower. Thresholds of attachment aren't checked against measurements."], "members": [{"member": "e⁻ + MgCp(iPr) → MgCp⁻ + iPr (X = Cp)", "ωB97M-V": 1.25, "PBE0-D3(BJ)": 1.12, "r²SCAN-D4": 1.14, "B2GP-PLYP-D3(BJ)": 1.23, "CCSD(T)": 1.32}, {"member": "e⁻ + MgH(iPr) → MgH⁻ + iPr (X = H)", "ωB97M-V": 1.38, "PBE0-D3(BJ)": 1.18, "r²SCAN-D4": 1.11, "B2GP-PLYP-D3(BJ)": 1.42, "CCSD(T)": 1.36}, {"member": "e⁻ + Mg(iPr)2 → Mg(iPr)⁻ + iPr (X = iPr, isopropyl)", "ωB97M-V": 1.2, "PBE0-D3(BJ)": 1.01, "r²SCAN-D4": 0.93, "B2GP-PLYP-D3(BJ)": 1.18, "CCSD(T)": 1.17}, {"member": "e⁻ + Mg(iPr)Cl → MgCl⁻ + iPr (X = Cl)", "ωB97M-V": 0.62, "PBE0-D3(BJ)": 0.48, "r²SCAN-D4": 0.45, "B2GP-PLYP-D3(BJ)": 0.64, "CCSD(T)": 0.65}], "agreement": {"margin": 0.05, "all methods": {"on_each_member's_sign": {"agree": 4, "disagree": 0}, "on_each_pair's_order": {"agree": 4, "disagree": 0, "too_close_to_tell": 2}}, "PBE0-D3(BJ) against ωB97M-V": {"on_each_member's_sign": {"agree": 4, "disagree": 0}, "on_each_pair's_order": {"agree": 5, "disagree": 0, "too_close_to_tell": 1}, "mean_difference": -0.165, "mean_absolute_difference_as_percent_of_the_mean_size": 14.8, "mean_absolute_difference_in_changes_between_members_as_percent_of_their_mean_size": 11.2}, "r²SCAN-D4 against ωB97M-V": {"on_each_member's_sign": {"agree": 4, "disagree": 0}, "on_each_pair's_order": {"agree": 4, "disagree": 0, "too_close_to_tell": 2}, "mean_difference": -0.205, "mean_absolute_difference_as_percent_of_the_mean_size": 18.4, "mean_absolute_difference_in_changes_between_members_as_percent_of_their_mean_size": 24.9}, "B2GP-PLYP-D3(BJ) against ωB97M-V": {"on_each_member's_sign": {"agree": 4, "disagree": 0}, "on_each_pair's_order": {"agree": 5, "disagree": 0, "too_close_to_tell": 1}, "mean_difference": 0.005, "mean_absolute_difference_as_percent_of_the_mean_size": 2.2, "mean_absolute_difference_in_changes_between_members_as_percent_of_their_mean_size": 9.4}, "CCSD(T) against ωB97M-V": {"on_each_member's_sign": {"agree": 4, "disagree": 0}, "on_each_pair's_order": {"agree": 4, "disagree": 0, "too_close_to_tell": 2}, "mean_difference": 0.0125, "mean_absolute_difference_as_percent_of_the_mean_size": 3.4, "mean_absolute_difference_in_changes_between_members_as_percent_of_their_mean_size": 15.0}}}]}